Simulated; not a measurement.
{"property": "adsorption energy beyond DFT", "adsorbate": "AlMe2Cl", "adsorbate_name": "chlorodimethylaluminium", "adsorbate_formula": "C2H6AlCl", "surface": "TiN(111), with a full layer of O in the places of the next N", "series": ["Adsorption of the methylaluminium chlorides on TiN(111), with a full layer of O in the places of the next N, changing the number of Cl", "Adsorption of compounds of Al on TiN(111), with a full layer of O in the places of the next N, changing the ligands", "Adsorption of AlMe2Cl on TiN(111), changing how the surface is ended"], "definition": "The energy of the slab with one adsorbate, less those of the relaxed clean slab and the free adsorbate, so that a negative one means binding. It has no zero-point, thermal or spin–orbit term.", "slab": "The slab was cut from the bulk crystal, with 7 atomic layers, of which 4 are Ti. The lowest 3 are held at the bulk's places. A held layer of O covers its back. Its cell has 48 Ti, 36 N and 24 O, and one adsorbate on one side, which is 1.08 per nm².", "structures": "A value beyond DFT is from single points on r²SCAN+rVV10's lattice and structures, and not at its own minimum. The structure with the adsorbate is the lowest found in which it stays whole, from poses that learned potentials proposed. Its Cl is bonded to 1 Ti of the surface; its Al is bonded to 1 O of the surface. Within the slab 3 Ti–N bonds opened.", "methods": {"RPA": "Exact exchange and the RPA's correlation on PBEsol's orbitals, with PAW, cutoffs of 570 eV for the orbitals and 200 eV for the response, and the DFT code's own corrections for that cutoff and for the mesh. It takes the whole slab, without spin, in a cell 26 Å high, with a shifted 2×2 mesh, and the free adsorbate in a box. The slab has Fermi–Dirac smearing of 0.1 eV.", "the functionals": "Plane-wave PAW DFT, with a dipole correction and Gaussian smearing of 0.2 eV, extrapolated to none. r²SCAN+rVV10 relaxed the slabs at a cutoff of 570 eV with a shifted 2×2 mesh, and their energies are single points with a shifted 3×3 mesh. rev-vdW-DF2 and vdW-DF2 each relaxed the lowest structure and its references again, with no search of its own (so a looser form may be lower in it) and with the slab scaled to its own lattice, at 510 eV (570 for vdW-DF2). The free adsorbate is in a box, at Γ with 0.01 eV of smearing, relaxed from a conformer that the learned potential OrbMol chose. The DFT code's cutoffs are the middle of a smooth edge, and its single points have its search for lower electronic states. The slab's runs have no spin."}, "known_errors": {"beyond DFT": "This sort of face and adsorbate is unchecked against measurements. In tests of convergence alone, a finer mesh or a higher response cutoff moved the RPA by 0.01 eV (1%) on average.", "the functionals": "This sort of face wasn't checked against measurements. On others r²SCAN+rVV10 mostly bound small adsorbates too strongly, with mean errors of 23% for atoms, radicals and CO on bare metals, 31% for other molecules there and 41% on bare conducting compounds. Against the RPA on its own structures, on Cu, Ru, Mo and TiN, r²SCAN+rVV10 bound molecules more strongly by 0.42 eV on average (44%, in 38 cases), and atoms and radicals by 0.45 eV (12%, in 17). rev-vdW-DF2 did so by 21% and 13%. In 70 random cases, two searches that were at least as thorough as this one differed by over 0.05 eV in five (by up to 1.2 eV, or about 50%), and in a sixth only one of them found a minimum with the molecule whole. So a lower structure is missed in a few per cent or more. In 25 cases, 1.3 to 2 times the area moved the energy by 0.02 eV on average (1%), and 0.19 at most. On ten metallic faces two more held layers moved CO's and O's energies by 0.06 eV on average (2%), and by 0.13 at most."}, "notes": ["The full, ordered layer is an idealised ending.", "The energies count from a single molecule, but its vapour can be largely dimers or larger clusters, from which it would bind less strongly."], "doubts": ["Some of these results are doubtful; see the notes after them."], "adsorption_energy_eV": {"RPA": -1.31, "r²SCAN+rVV10": -1.55}, "agreement": "All the methods agree on the sign.", "structure": {"about": "In Å, from the slab's nearest atom, with z along the outward normal.", "cell_ang": [[10.347, 0.0, 0.0], [-5.174, 8.961, 0.0], [0.0, 0.0, 30.0]], "adsorbate": ["Al 0.00 -0.01 1.84", "C 1.71 0.47 2.61", "H 1.63 0.44 3.70", "H 2.04 1.47 2.33", "H 2.49 -0.23 2.32", "C -1.32 -1.21 2.61", "H -1.26 -1.16 3.70", "H -1.14 -2.25 2.31", "H -2.34 -0.96 2.32", "Cl -1.25 2.20 2.62"], "nearest_atoms_of_the_slab": ["O 0.00 0.00 0.00", "Ti -1.68 2.92 0.50", "O 2.62 1.46 -0.21", "O -2.58 -1.54 -0.21", "O 2.61 -1.52 -0.19", "O 0.01 -3.02 -0.18", "O 0.02 2.96 -0.10", "O -2.57 1.46 -0.10", "Ti 0.91 -1.56 -1.14", "Ti -1.69 -3.02 -1.07", "Ti -1.70 0.00 -1.23", "Ti 0.85 1.48 -1.23", "Ti 3.46 -0.03 -1.06", "O -2.56 -4.52 -0.20", "O -2.56 4.44 0.00", "O 5.19 -0.05 -0.20", "N -0.81 4.49 -2.40", "N -3.49 2.95 -2.40", "N -0.81 1.41 -2.41"]}, "notes_on_the_results": {"doubts": ["It counts as whole, but has 1 Al–Cl bond stretched by over 18%, and so has gone part of the way to a reaction."]}, "run_times": ["the RPA on PBEsol's orbitals, in the DFT code, 2 runs (108 to 118 atoms): 184 to 203 s each on one H200.", "the RPA on PBEsol's orbitals, for the free adsorbate, in the DFT code (10 atoms): 28 s on one H100."]}